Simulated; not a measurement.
{"formula": "RbAuO", "space_group": "I4/mmm", "property": "effective masses", "method": {"name": "r²SCAN without spin–orbit coupling or phonons, as the bare bands' conductivity masses, averaged over each edge's carriers at 300 K", "program": "The DFT code and BoltzTraP2 26.3.1", "known_error": "We have no test on bands as narrow as its holes', whose masses depend strongly on the functional, and whose real carriers often hop as small polarons, while in our tests the electrons' masses of 12 semiconductors were 8% off HSE06's."}, "notes": ["A carrier's mass is the harmonic mean over directions.", "The distance to the next band is the least at one k-point, among the states within 0.1 eV of the edge.", "Spin–orbit coupling on its heavy atoms can change the masses markedly.", "Coordinates of k are in the reciprocal axes of the conventional cell.", "The remaining notes are on the crystal's structure and ground state.", "In our tests on compounds of Rh, Ir, Pd, Pt or Au with oxygen or a halogen, the gap in r²SCAN was typically 30 to 50% narrower than HSE06's, which may itself be too wide."], "values": {"electron_mass_mₑ": 0.46, "electron_masses_by_direction_mₑ": {"in the ab plane": 0.32, "along c": 6.0}, "electron_density_of_states_mass_mₑ": 1.0, "effective_density_of_conduction_states_at_300_K_per_cm3": 2.6e+19, "conduction_bottom_at": "Γ", "distance_to_the_next_conduction_band_eV": 0.77, "hole_mass_mₑ": 6.8, "hole_masses_by_direction_mₑ": {"in the ab plane": 28, "along c": 2.7}, "hole_density_of_states_mass_mₑ": 8.0, "effective_density_of_valence_states_at_300_K_per_cm3": 5.7e+20, "valence_top_at": "zone-boundary point k = (1, 0, 0)", "distance_to_the_next_valence_band_eV": 0.66}, "structure": {"cell": {"a": 9.953, "c": 5.833}, "sites": [["Rb", "8i", 0.3063, 0, 0], ["Au", "8h", 0.3506, 0.3506, 0], ["O", "8j", 0.2116, 0.5, 0]], "relaxed_in": "r²SCAN", "starting_structure": "a calculated one from the Materials Project"}, "ground_state": {"method": "r²SCAN", "program": "dft", "energy_above_hull_meV_per_atom": 0, "magnetic_order": "none"}, "run_times": {"this_property": ["r²SCAN single point with band energies (12 atoms, 32 k-points, bands at 29 k-points): 13 s on 4 vCPUs (AMD EPYC).", "r²SCAN single point with band energies, 5 runs (12 atoms, 32 k-points): from 7 s (bands at 174 k-points) to 19 s (bands at 320 k-points) on 16 vCPUs (AMD EPYC), summing to 64 s.", "BoltzTraP2, band interpolation and Boltzmann transport (12 atoms, 2 bands, 467 irreducible k-points): 12 s on 4 vCPUs (AMD EPYC).", "Together these used 19 vCPU-minutes."]}}